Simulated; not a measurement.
{"formula": "MgZnS2", "space_group": "Pna2_1", "property": "relaxed structure and formation energy", "method": {"name": "r²SCAN", "program": "dft", "known_error": "On compounds other than oxides and halides in our tests, it missed measured formation enthalpies by 0.06 eV per atom and volumes by 1.6% on average. Its competing phases and elements may have used any of our builds. Put on one zero, their energies agreed within 0.13 meV per atom in nine of ten, but about one magnetic run in fifty ended in another state."}, "notes": ["A learned potential took the relaxation's first steps, and DFT finished it. No distortion of lower symmetry was looked for, except any that an order of spins or orbitals brings, so the crystal may be unstable against one.", "The hull is built from a list of measured and predicted phases of these elements, in the same method. Most of those were relaxed by a learned potential and then loosely by DFT, which in a few left the potential's cell as it was.", "A label such as S1 counts that element's sites, in the structure's order.", "The formation energy is relative to hcp Mg, hcp Zn and orthorhombic S₈.", "The gap in r²SCAN is typically 20 to 30% too narrow, by our tests."], "structure": {"cell": {"a": 6.774, "b": 7.842, "c": 6.363}, "sites": [["Mg", "4a", 0.0871, 0.1236, 0], ["Zn", "4a", 0.0802, 0.6258, 0.0021], ["S", "4a", 0.0743, 0.6183, 0.3703], ["S", "4a", 0.091, 0.1321, 0.3857]], "relaxed_in": "r²SCAN", "before_relaxation": {"source": "a calculated one from the Alexandria database", "space_group": "Pna2_1", "cell": {"a": 6.836, "b": 7.901, "c": 6.411}, "sites": [["Mg", "4a", 0.0877, 0.1239, 0], ["Zn", "4a", 0.0806, 0.6258, 0.0017], ["S", "4a", 0.0746, 0.6189, 0.3706], ["S", "4a", 0.0903, 0.1313, 0.3852]]}}, "values": {"formation_energy_eV_per_atom": -1.307, "energy_above_hull_meV_per_atom": 23, "cohesive_energy_eV_per_atom": 3.58, "band_gap_eV": 3.49, "gap_is_direct": true, "least_direct_gap_eV": 3.49, "density_g_per_cm3": 3.02, "volume_Å3_per_atom": 21.12, "magnetic_order": "none", "dimensions_of_bonding": 3, "is_polar": true, "nearest_neighbours_Å": {"Zn–S": 2.34, "Mg–S": 2.44}, "neighbours": {"Mg": "4 S (2 at 2.44, 1 at 2.45 and 1 at 2.46 Å) [MgS₄ tetrahedron]", "Zn": "4 S (3 at 2.34 and 1 at 2.35 Å) [ZnS₄ tetrahedron]", "S1": "2 Zn at 2.34 Å and 2 Mg at 2.44 Å", "S2": "2 Zn at 2.34 and 2.35 Å and 2 Mg at 2.45 and 2.46 Å"}, "shortest_distances_of_other_pairs_Å": {"Mg–Zn": 3.87, "Zn–Zn": 3.9, "Mg–Mg": 3.91}, "lowest_mixture_of_other_formulas": [{"formula": "MgS", "space_group": "Fm-3m", "share_of_atoms": 0.5, "formation_energy_eV_per_atom": -1.677, "structure_is_from": "the Materials Project"}, {"formula": "ZnS", "space_group": "F-43m", "share_of_atoms": 0.5, "formation_energy_eV_per_atom": -0.982, "structure_is_from": "the Materials Project"}], "energy_above_that_mixture_meV_per_atom": 23}, "notes_on_the_results": {"notes": ["Through its 4 S, Mg shares corners with 4 Mg (Mg–S–Mg 106 to 107°) and 8 Zn. Through its 4 S, Zn shares corners with 8 Mg and 4 Zn (Zn–S–Zn 113°).", "Another structure of this formula, one from the Materials Project in space group P-4m2, lies 8 meV per atom above the crystal.", "No moments survive from a start with parallel spins.", "The band gap is direct, at Γ."]}, "run_times": {"relaxation_and_ground_state": ["The learned potential PET-MAD, first guess at the structure, which DFT may not use (16 atoms): 11 s on 4 vCPUs (Intel Xeon).", "r²SCAN single point, 2 runs (16 atoms): 19 s (36 k-points, spin-polarised) and 25 s (120 k-points) on 4 vCPUs (AMD EPYC).", "r²SCAN relaxation (16 atoms, 36 k-points, 3 steps): 18 s on 4 vCPUs (AMD EPYC).", "r²SCAN single point with band energies (16 atoms, 36 k-points, bands at 55 k-points): 13 s on 16 vCPUs (AMD EPYC).", "r²SCAN single point with band energies (16 atoms, 36 k-points, bands at 4 k-points): 12 s on 4 vCPUs (AMD EPYC).", "Together these used 9.1 vCPU-minutes."]}}